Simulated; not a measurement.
{"formula": "Na2ZnHf2Se6", "space_group": "C2/m", "property": "band gap", "method": {"name": "HSE06, without phonons or spin–orbit coupling, but for the values that name the coupling", "program": "dft", "known_error": "In our tests on 150 semiconductors to which it gave 1 to 4 eV, HSE06 missed the measured gap by 0.3 eV on average, and was up to about 1 eV too narrow in ionic ones."}, "notes": ["HSE06's band edges were sought on its k-mesh, at points where the ground state's bands lie at or near their edges, and where its own levels pointed to a narrower gap. So a place that symmetry doesn't fix is usually taken from those bands, and is only rough.", "The change that spin–orbit coupling makes to the gap is from HSE06 made self-consistent with it.", "In our tests on 16 gaps under 4 eV, HSE06 with the coupling was 0.2 eV narrower than measured on average, and it can be 1 eV narrower in an ionic crystal.", "Coordinates of k are in the reciprocal axes of the conventional cell."], "structure": {"cell": {"a": 6.58, "b": 11.554, "c": 7.278, "beta": 107.59}, "sites": [["Na", "4g", 0, 0.1636, 0], ["Zn", "2c", 0, 0, 0.5], ["Hf", "4h", 0, 0.3315, 0.5], ["Se", "4i", 0.2586, 0, 0.2874], ["Se", "8j", 0.2435, 0.1685, 0.7205]], "relaxed_in": "r²SCAN+rVV10", "starting_structure": "a calculated one from the Alexandria database"}, "values": {"band_gap_eV": 1.78, "gap_type": "indirect", "valence_top_at": "Γ", "conduction_bottom_at": "near k = (0.32, 1, −0.31)", "least_direct_gap_eV": 2.2, "least_direct_gap_at": "zone-boundary point k = (0, 1, 0)", "band_gap_with_spin_orbit_eV": 1.59, "least_direct_gap_with_spin_orbit_eV": 2.18}, "ground_state": {"method": "r²SCAN+rVV10", "program": "dft", "energy_above_hull_meV_per_atom": 64, "band_gap_eV": 1.33, "band_gap_with_spin_orbit_eV": 1.16, "magnetic_order": "none"}, "run_times": {"this_property": ["HSE06 single point with band energies, 2 runs (11 atoms): 8 s (18 k-points, bands at 2 k-points) and 41 s (4×4×4 k-mesh, bands at 3 k-points) on 16 vCPUs.", "HSE06+SOC single point with band energies (11 atoms, 18 k-points, bands at 2 k-points): 1.9 min on 32 vCPUs (Intel Xeon).", "Together these used 73 vCPU-minutes."]}}